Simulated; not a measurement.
{"formula": "Tl2WCl2F4", "space_group": "C2/m", "property": "altermagnetism and spin splitting", "method": {"name": "r²SCAN+U (U = 3 eV on W)", "program": "dft", "known_error": "Its classing of a given order agreed with a second analysis for all 137 antiferromagnets in our tests, so it is as sure as the calculated order and structure."}, "notes": ["These values belong to the calculated collinear order, which may well not be the real one, and another order would have others.", "The values leave out spin–orbit coupling.", "The remaining notes are on the crystal's structure and ground state.", "The gap in r²SCAN+U may be too narrow, but a U on Mo or W can also open a gap in a crystal that is really a metal.", "The magnetic orders were compared without spin–orbit coupling, which is strong on W, and can change which is lowest.", "r²SCAN+U can choose the wrong magnetic order, or give one to a crystal that really has none."], "caution": "The crystal's structure or ground state is in some doubt; see the notes after the results.", "structure": {"cell": {"a": 11.736, "b": 6.206, "c": 5.237, "beta": 94.13}, "sites": [["Tl", "4i", 0.3548, 0, 0.3389], ["W", "2a", 0, 0, 0], ["Cl", "4i", 0.1866, 0, 0.8192], ["F", "8j", 0.0534, 0.2263, 0.238]], "relaxed_in": "r²SCAN+U (U = 3 eV on W)", "starting_structure": "a calculated one from the Alexandria database"}, "values": {"is_altermagnet": false, "largest_spin_moment_within_a_sphere_μB": 0.89}, "ground_state": {"method": "r²SCAN+U", "program": "dft", "energy_above_hull_meV_per_atom": 0, "magnetic_order": "antiferromagnetic", "kind_of_order_is_decided_in_this_method": false}, "notes_on_the_results": {"notes": ["In the calculated order, spins are parallel out to 6.21 Å, and opposed in all of the W–W pairs at 6.64 Å and in none at 8.12 Å. The real crystal's pattern can be another.", "It isn't an altermagnet, since a translation takes one spin's atoms to the other's, which makes the two spins' bands the same at every k-point. None of the orders that were searched is one.", "The remaining notes are on the crystal's structure and ground state.", "The lowest calculated mixture of competing phases rests on the fitted energy of W, with which that metal's compounds are usually off by 0.1 eV for each of its atoms, and seldom by over 0.3. Alloys and other metal-rich compounds of W are left out in r²SCAN+U, and one of them might lower the mixture.", "The magnetic order is undecided, since the lowest states are too close to rank with confidence.", "The gap depends on the order: in r²SCAN+U and on the same k-points, another state, with a net moment of 2.0 μB per formula unit, has a gap that is 0.10 eV narrower."]}}